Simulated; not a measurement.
{"formula": "Na3RhCl6", "space_group": "P-31c", "property": "effective masses", "method": {"name": "r²SCAN without spin–orbit coupling or phonons, as the bare bands' conductivity masses, averaged over each edge's carriers at 300 K", "program": "The DFT code and BoltzTraP2 26.3.1"}, "notes": ["A carrier's mass is the harmonic mean over directions.", "The distance to the next band is the least at one k-point, among the states within 0.1 eV of the edge.", "Coordinates of k are in the reciprocal axes of the conventional cell.", "The remaining notes are on the crystal's structure and ground state.", "In our tests on compounds of Rh, Ir, Pd, Pt or Au with oxygen or a halogen, the gap in r²SCAN was typically 30 to 50% narrower than HSE06's, which may itself be too wide."], "caution": "Some of these results are doubtful; see the notes after them.", "structure": {"cell": {"a": 6.807, "c": 11.957}, "sites": [["Na", "2a", 0, 0, 0.25], ["Na", "4f", "1/3", "2/3", 0.5414], ["Rh", "2c", "1/3", "2/3", 0.25], ["Cl", "12i", 0.0573, 0.3801, 0.1343]], "relaxed_in": "r²SCAN", "starting_structure": "a calculated one from the Open Quantum Materials Database"}, "values": {"electron_mass_mₑ": 5.0, "electron_masses_by_direction_mₑ": {"in the ab plane": 8.4, "along c": 2.7}, "electron_density_of_states_mass_mₑ": 8.1, "effective_density_of_conduction_states_at_300_K_per_cm3": 5.7e+20, "conduction_bottom_at": "near k = (0.67, −0.33, 0.33)", "distance_to_the_next_conduction_band_eV": 0.0, "hole_mass_mₑ": 7.3, "hole_masses_by_direction_mₑ": {"in the ab plane": 7.4, "along c": 7.0}, "hole_density_of_states_mass_mₑ": 16, "effective_density_of_valence_states_at_300_K_per_cm3": 1.7e+21, "valence_top_at": "near k = (0.53, −0.07, 0.28)", "distance_to_the_next_valence_band_eV": 0.0}, "ground_state": {"method": "r²SCAN", "program": "dft", "energy_above_hull_meV_per_atom": 11, "magnetic_order": "none"}, "notes_on_the_results": {"on_the_method": {"known_error": "We have no test on bands as narrow as its electrons' and holes', whose masses depend strongly on the functional, and whose real carriers often hop as small polarons."}}, "run_times": {"this_property": ["r²SCAN single point with band energies, 5 runs (20 atoms, 32 k-points): from 8 s (bands at 24 k-points) to 36 s (bands at 320 k-points) on 16 vCPUs (AMD EPYC), summing to 1.7 min.", "r²SCAN single point with band energies (20 atoms, 32 k-points, bands at 2 k-points): 12 s on 4 vCPUs (AMD EPYC).", "BoltzTraP2, band interpolation and Boltzmann transport (20 atoms, 10 bands, 176 irreducible k-points): 5 s on 4 vCPUs (AMD EPYC).", "Together these used 29 vCPU-minutes."]}}